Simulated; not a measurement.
{"formula": "Y2SiO5", "space_group": "P2_1/c", "property": "point defect", "of": {"defect": "interstitial H"}, "method": {"name": "r²SCAN supercell at one k-point, searched from several starting structures in PBEsol, corrected for its size, and set against HSE06's band edges", "program": "VASP 6.6.1, with our DFT code for the band edges and the permittivity, and pydefect 0.10.1 for the correction", "known_error": "Hydrogen's levels were 0.07 eV from measured ones on average in eight semiconductors, though in wide gaps it came out deep where a shallow state is also seen; formation energies were 0.5 eV off for Schottky and Frenkel pairs, nearly all in halides, and a like calculation of neutral oxygen vacancies was 0.8 eV off."}, "notes": ["Charges from +1 to −3 were calculated, in a supercell of 64 atoms whose images lie 9.6 Å apart. There, at one mean-value k-point, away from Γ, VASP relaxed 16 defect structures with PBEsol, and then, with r²SCAN, the best at each charge that the defect held. A relaxation stops, often at its first step in the second functional, once it is predicted to gain under 4 meV more in the first or 8 meV in the second, and that gain is counted. One that runs out of steps may have up to 50 meV left. The size correction (after Kumagai and Oba) uses a static permittivity of 12.0 to 13.8 by axis.", "The remaining notes are on the crystal's structure and ground state.", "The gap in r²SCAN is typically 20 to 30% too narrow, by our tests."], "caution": "Some of these results are doubtful; see the notes after them.", "values": {"host_band_gap_eV": 6.52, "stable_charges": [1, -1], "transition_levels": [{"charges": "+1/-1", "above_valence_band_eV": 4.15, "below_conduction_band_eV": 2.37}], "formation_energy_with_fermi_level_at_valence_band_top_eV": {"+1": -2.01, "-1": 6.3, "-2": 13.17}, "formation_energy_with_fermi_level_in_mid_gap_eV": 1.25, "growth_for_these_energies": {"favours_the_defect": "most", "chemical_potentials_from_elements_at_0_K_eV": {"H": -0.71}, "in_equilibrium_with": ["H₂ gas at 1000 K and 1 bar"]}}, "structure": {"cell": {"a": 9.051, "b": 6.872, "c": 6.689, "beta": 106.13}, "sites": [["Y", "4e", 0.0268, 0.1253, 0.2325], ["Y", "4e", 0.3763, 0.1394, 0.0621], ["Si", "4e", 0.2995, 0.5884, 0.0277], ["O", "4e", 0.1153, 0.6352, 0.9922], ["O", "4e", 0.1139, 0.119, 0.94], ["O", "4e", 0.292, 0.0713, 0.3404], ["O", "4e", 0.3747, 0.0487, 0.728], ["O", "4e", 0.3961, 0.7188, 0.5216]], "relaxed_in": "r²SCAN", "starting_structure": "a calculated one from the Open Quantum Materials Database"}, "ground_state": {"method": "r²SCAN", "program": "our DFT code", "energy_above_hull_meV_per_atom": 12, "magnetic_order": "none"}, "notes_on_the_results": {"notes": ["Aligned by the mean electrostatic potential, HSE06's valence-band top lies 0.80 eV below r²SCAN's, and its conduction-band bottom 0.31 eV above r²SCAN's, whose gap is 5.41 eV with the supercell's settings. Unless it is said below, a deep level stays put while those edges move, so its depth changes by that edge's shift.", "The level (+1/−1) takes more than one electron at once (negative U), and there the charge 0 lies 1.19 eV higher.", "At a charge of +1, it has 1 O at 1.03 Å. At a charge of −1, it has 2 Y at 2.06 to 2.21 Å, 1 Si at 2.18 Å and 4 O at 2.23 to 2.47 Å.", "With the Fermi level at the valence-band top, the formation energy is 3.33 eV at a charge of 0 and 20.44 eV at −3. By these runs those charges are never stable, and in a larger cell the defect may not keep −3.", "H₂ is taken as no richer than at 1000 K and 1 bar, and all else is at 0 K. Steam and hydrogen's other gaseous compounds are counted only as solids at 0 K, so in a crystal that hydrogen reduces easily the true formation energy is higher. With the Fermi level less than 2.01 eV above the valence-band top, or less than 0.22 eV below the conduction-band bottom, its energy is below zero, so it would form until it had pushed the Fermi level back.", "At a charge of −2, where it isn't stable, the last carriers may be the band's own, which only so small a cell holds near the defect. Only its likeliest places were calculated, so a lower one may have been missed. Only the nearest neighbours are listed, so longer bonds may be left out. HSE06 often makes so wide a gap too narrow, by a few tenths of an eV or, in the widest, by over 2 eV, so levels may lie further from one edge or both than is given, and one just inside the true gap may be missed. The edges' error also passes into the formation energies of charged states, and of those with a shallow or localised carrier.", "The remaining notes are on the crystal's structure and ground state.", "The crystal lies 12 meV per atom above another structure of this formula, a measured one (COD 1542007) in space group C2/c."]}, "run_times": {"this_property": ["Our DFT code, r²SCAN single point (32 atoms, 24 k-points): 12 s on 4 vCPUs (AMD EPYC).", "Our DFT code, HSE06 single point with band energies (32 atoms, 18 k-points, bands at 2 k-points): 91 s on 16 vCPUs (AMD EPYC).", "Our DFT code, r²SCAN single point with band energies (32 atoms, 54 k-points, bands at 4 k-points): 13 s on 16 vCPUs (AMD EPYC).", "Our DFT code, r²SCAN DFPT Γ-point phonons, permittivity and Born charges with their ground state (32 atoms, 24 k-points, further k-points of its own for the field's response): 72 s on 16 vCPUs (AMD EPYC).", "pydefect, finite-size charge corrections, 18 runs: 2 to 4 s each on 4 vCPUs (AMD EPYC), summing to 44 s.", "Its runs, timed or not, include those on the perfect crystal, and any on an element, but not those behind its hull of competing phases."]}}